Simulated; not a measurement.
{"formula": "Rb2Sb3", "space_group": "Fmmm", "property": "electric field gradients and quadrupole couplings", "method": {"name": "r²SCAN+rVV10", "program": "dft", "known_error": "In our tests on 74 crystals, 83 quadrupole couplings of various elements lay typically 10% from the measured ones, and within 25% four times in five, though small ones can be far off."}, "notes": ["The gradients are for atoms at rest. Vzz is the tensor's principal value of largest size. A coupling is the size of eQVzz/h, for the isotope's tabulated quadrupole moment Q (Stone, IAEA, INDC(NDS)-0833, 2021). A site's number counts its element's sites in the structure's order.", "Spin–orbit coupling is left out, which can move the gradients at and beside Sb. In our tests it moved some heavy elements' by next to nothing, and Bi's in Bi₂Se₃ by over half."], "caution": "The crystal's structure or ground state is in some doubt; see the notes after the results.", "structure": {"cell": {"a": 9.246, "b": 11.065, "c": 16.239}, "sites": [["Rb", "8f", 0.25, 0.25, 0.25], ["Rb", "8h", 0, 0.2403, 0], ["Sb", "8i", 0, 0, 0.1706], ["Sb", "16n", 0.2373, 0, 0.4142]], "relaxed_in": "r²SCAN+rVV10", "starting_structure": "a calculated one, made by putting other elements into a structure from the Materials Project or the Crystallography Open Database and relaxing it with the learned potential PET-OMat"}, "values": {"sites": {"Rb1": {"Vzz_1e21_V_per_m2": 2.24, "asymmetry": 0.4, "isotope": "87Rb", "quadrupole_coupling_size_MHz": 7.23, "highest_NQR_line_MHz": 3.71}, "Rb2": {"Vzz_1e21_V_per_m2": 2.0, "asymmetry": 0.57, "isotope": "87Rb", "quadrupole_coupling_size_MHz": 6.45, "highest_NQR_line_MHz": 3.4}, "Sb1": {"Vzz_1e21_V_per_m2": -29.0, "asymmetry": 0.51, "Vzz_axis": "along b", "isotope": "121Sb", "quadrupole_coupling_size_MHz": 380, "highest_NQR_line_MHz": 109}, "Sb2": {"Vzz_1e21_V_per_m2": -29.1, "asymmetry": 0.47, "Vzz_axis": "along b", "isotope": "121Sb", "quadrupole_coupling_size_MHz": 383, "highest_NQR_line_MHz": 110}}}, "ground_state": {"method": "r²SCAN+rVV10", "program": "dft", "energy_above_hull_meV_per_atom": 13, "magnetic_order": "none"}, "notes_on_the_results": {"notes": ["By Löwdin's projections, Sb1's p orbital along the axis of Vzz holds 1.54 electrons, and the two across it 1.08 each on average; Sb2's p orbital along the axis of Vzz holds 1.53 electrons, and the two across it 1.06 each on average. These counts move charge from anions to cations, so they compare only between sites with like neighbours, and to about 0.03 electron. In our tests such counts followed large changes of a gradient, but not always those of about 10%.", "The remaining notes are on the crystal's structure and ground state.", "In r²SCAN+rVV10, a gap as narrow as this crystal's is often half the real one, or less."]}, "run_times": {"this_property": ["r²SCAN+rVV10 single point with electric field gradients (10 atoms, 96 k-points): 39 s on 4 vCPUs (Intel Xeon).", "r²SCAN+rVV10 single point (10 atoms, 96 k-points): 45 s on 4 vCPUs (Intel Xeon).", "Together these used 5.6 vCPU-minutes."]}}